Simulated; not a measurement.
{"formula": "CrAl2", "space_group": "Cmcm", "property": "relaxed structure and formation energy", "method": {"name": "r²SCAN", "program": "dft", "known_error": "On magnetic metals in our tests, it missed measured formation enthalpies by 0.08 eV per atom and volumes by 2% on average. Its competing phases and elements may have used any of our builds. Put on one zero, their energies agreed within 0.13 meV per atom in nine of ten, but about one magnetic run in fifty ended in another state."}, "notes": ["The hull is built from a list of measured and predicted phases of these elements, in the same method. Most of those were relaxed by a learned potential and then loosely by DFT, which in a few left the potential's cell as it was.", "In our tests the cohesive energies of 22 transition metals missed by 0.4 eV per atom on average, and a compound carries its elements' errors in proportion.", "The states at the Fermi level are averaged over about 0.1 eV.", "A label such as Al1 counts that element's sites, in the structure's order.", "The formation energy is relative to antiferromagnetic bcc Cr and fcc Al.", "r²SCAN puts the magnetic metals Cr, Fe and Co too low in energy beside many of their compounds, so one that has been made can seem unstable, most of all where that element is among its competing phases. In our tests, the formation energies of CoSb, Co₂P, Zr₂Co, HfCo₂, FeGe, FeSi and Cr₃Si lay about 0.1 to 0.2 eV per atom above measured ones, but those of Pt's alloys with Cr or Fe (CrPt₃, FePt, FePt₃ and Fe₃Pt) lay about as far below.", "r²SCAN can give a metal moments that are too large, or that the real one lacks, and can choose the wrong order."], "values": {"formation_energy_eV_per_atom": -0.127, "energy_above_hull_meV_per_atom": 84, "cohesive_energy_eV_per_atom": 3.68, "band_gap_eV": 0.0, "states_at_fermi_level_per_eV_per_atom": 0.29, "unenhanced_sommerfeld_coefficient_mJ_per_K2_per_mol_of_atoms": 0.68, "density_g_per_cm3": 4.15, "volume_Å3_per_atom": 14.12, "magnetic_order": "antiferromagnetic", "kind_of_order_is_decided_in_this_method": true, "net_moment_μB_per_formula_unit": 0.0, "dimensions_of_bonding": 3, "is_polar": false, "nearest_neighbours_Å": {"Al–Al": 2.6, "Cr–Al": 2.61}, "neighbours": {"Cr": "10 Al at 2.61 to 2.87 Å", "Al1": "6 Cr (4 at 2.62 and 2 at 2.64 Å) and 4 Al (2 at 2.75 and 2 at 2.78 Å)", "Al2": "6 Al (4 at 2.60 and 2 at 2.78 Å) and 4 Cr (2 at 2.61 and 2 at 2.87 Å)"}, "shortest_distances_of_other_pairs_Å": {"Cr–Cr": 3.14}, "lowest_mixture_of_other_formulas": [{"formula": "CrAl3", "space_group": "I4/mmm", "share_of_atoms": 0.667, "formation_energy_eV_per_atom": -0.201, "structure_is_from": "the Materials Project"}, {"formula": "CrAl", "space_group": "Pm-3m", "share_of_atoms": 0.333, "formation_energy_eV_per_atom": -0.232, "structure_is_by_analogy": true}], "energy_above_that_mixture_meV_per_atom": 84}, "structure": {"cell": {"a": 3.135, "b": 13.035, "c": 4.146}, "sites": [["Cr", "4c", 0, 0.0937, 0.25], ["Al", "4c", 0, 0.4306, 0.25], ["Al", "4c", 0, 0.754, 0.25]], "relaxed_in": "r²SCAN", "before_relaxation": {"source": "a calculated one from the Alexandria database", "space_group": "Cmcm", "cell": {"a": 3.201, "b": 13.051, "c": 4.065}, "sites": [["Cr", "4c", 0, 0.0961, 0.25], ["Al", "4c", 0, 0.4327, 0.25], ["Al", "4c", 0, 0.7543, 0.25]]}}, "notes_on_the_results": {"notes": ["DFT reaches this structure both by itself and after a learned potential has taken the relaxation's first steps. No distortion of lower symmetry was looked for, except any that an order of spins or orbitals brings, so the crystal may be unstable against one.", "Another structure of this formula, one from Alexandria in space group Pnma, lies 19 meV per atom below the crystal. That structure has a formation energy of −0.146 eV per atom and 14.8 Å³ per atom, and is listed with 12 atoms in its primitive cell. On its own mesh of k-points, that structure's gap is zero in r²SCAN.", "Its electrons could fill whole bands, but these overlap the next by at least 1.96 eV."]}, "run_times": {"relaxation_and_ground_state": ["The learned potential PET-OMat, first guess at the structure, which DFT may not use (6 atoms): 10 s on 4 vCPUs (AMD EPYC).", "r²SCAN single point, 13 runs (6 atoms): from 5 s (560 k-points, light settings) to 20 s (1,080 k-points, spin-polarised) on 4 vCPUs (Intel Xeon), summing to 1.9 min.", "r²SCAN single point, 12 runs (12 atoms, spin-polarised): from 5 s (280 k-points, light settings) to 17 s (504 k-points) on 16 vCPUs, summing to 96 s.", "r²SCAN relaxation, 9 runs (spin-polarised): from 7 s (6 atoms, 450 k-points, 2 steps) to 23 s (12 atoms, 240 k-points, 9 steps) on 16 vCPUs, summing to 1.9 min.", "r²SCAN relaxation (6 atoms, 160 k-points, spin-polarised, 5 steps): 13 s on 4 vCPUs (Intel Xeon).", "r²SCAN single point with band energies (12 atoms, 540 k-points, bands at 252 k-points, spin-polarised): 26 s on 16 vCPUs (Intel Xeon).", "Together these used 73 vCPU-minutes."]}}